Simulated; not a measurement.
{"formula": "Ni2NbAl", "space_group": "Fm-3m", "property": "relaxed structure and ground state", "method": {"name": "vdW-DF3-opt2", "program": "VASP 6.6.1", "in_general": "The crystal is relaxed with density functional theory in VASP, a plane-wave PAW code, using vdW-DF3-opt2, a nonlocal van der Waals functional, with spin. DFT starts from a learned potential's guess (PET-MAD or PET-OMat) where that lies near the starting structure, and from the starting structure too where the guess goes far. A few collinear magnetic orders are tried wherever a moment survives, and the relaxation keeps the starting symmetry unless such an order lowers it. All this is at 0 K, for perfectly ordered crystals, without zero-point energy, spin–orbit coupling or a Hubbard U. VASP gives the energies, forces and stresses, and our own optimiser moves the atoms and the cell, with the stress corrected for the finite cutoff."}, "values": {"volume_Å3_per_atom": 13.21, "density_g_per_cm3": 7.45, "formation_energy_eV_per_atom": -0.452, "band_gap_eV": 0.0, "magnetic_order": "none"}, "structure": {"cell": {"a": 5.957}, "sites": [["Ni", "8c", 0.25, 0.25, 0.25], ["Nb", "4a", 0, 0, 0], ["Al", "4b", 0.5, 0.5, 0.5]], "relaxed_in": "vdW-DF3-opt2", "starting_structure": "a calculated one from the Materials Project", "before_relaxation": {"space_group": "Fm-3m", "cell": {"a": 5.961}, "sites": [["Ni", "8c", 0.25, 0.25, 0.25], ["Nb", "4a", 0, 0, 0], ["Al", "4b", 0.5, 0.5, 0.5]]}}, "notes_on_the_results": {"notes": ["Relaxed Ni₂NbAl: space group Fm-3m, 4 atoms in the primitive cell, 13.21 Å³ per atom, 7.45 g/cm³", "Neighbours: Ni has 4 Nb at 2.58 Å, 4 Al at 2.58 Å and 6 Ni at 2.98 Å. Nb has 8 Ni at 2.58 Å and 6 Al at 2.98 Å. Al has 8 Ni at 2.58 Å and 6 Nb at 2.98 Å.", "Formation energy: −0.452 eV per atom, from ferromagnetic fcc Ni (space group Fm-3m), bcc Nb (space group Im-3m) and fcc Al (space group Fm-3m).", "Magnetism: no moments. No lower state came from starting with parallel spins.", "Band gap (vdW-DF3-opt2): none, so it is a metal. The density of states at the Fermi level, averaged over about 0.1 eV, is 0.57 per eV per atom."]}, "run_times": {"this_calculation": ["VASP, vdW-DF3-opt2 single point, 4 runs (4 atoms, light settings): from 19 s (432 k-points) to 57 s (432 k-points, spin-polarised) on 16 vCPUs (Intel Xeon), summing to 2.4 min.", "The learned potential PET-OMat, finite-difference Hessian to precondition DFT's relaxation, 2 runs (4 atoms): 8 to 10 s each on 4 vCPUs (Intel Xeon).", "VASP, vdW-DF3-opt2 relaxation, 2 runs (4 atoms, 3 steps): 96 s (7×7×7 k-mesh) and 3.1 min (13×13×13 k-mesh) on 16 vCPUs (Intel Xeon).", "VASP, vdW-DF3-opt2 single point with band energies (4 atoms, 1,024 k-points, bands at 83 k-points): 61 s on 16 vCPUs (Intel Xeon).", "Together these used 2.2 vCPU-hours."]}}